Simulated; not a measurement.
{"formula": "CsTlB2Cl8", "space_group": "R-3", "property": "refractive index and optical absorption", "method": {"name": "r²SCAN with spin–orbit coupling, by independent particles, with the shift that would give HSE06's gap without the coupling, and without excitons, local fields or phonons", "program": "dft", "known_error": "In our tests it missed 15 measured gaps of compounds of Tl, Pb or Bi by 0.4 eV on average, mostly too low, and eight refractive indices were 4% too high."}, "notes": ["Each transition is smeared by 0.1 eV, which limits how well an onset is placed.", "In our tests on five halides of Tl or Pb, HSE06's gap with the coupling was 0.4 to 1.0 eV narrower than the measured one.", "The remaining notes are on the crystal's structure and ground state.", "Without spin–orbit coupling, the gap in r²SCAN+rVV10 of a halide of Tl or Pb is typically about 10% too narrow.", "With spin–orbit coupling a gap in r²SCAN+rVV10 is usually too narrow, so it needn't be nearer the real one than the gap without."], "structure": {"cell": {"a": 6.359, "c": 28.023}, "sites": [["Cs", "3a", 0, 0, 0], ["Tl", "3b", 0, 0, 0.5], ["B", "6c", 0, 0, 0.2538], ["Cl", "6c", 0, 0, 0.32], ["Cl", "18f", 0.0276, 0.4376, 0.4354]], "relaxed_in": "r²SCAN+rVV10", "starting_structure": "a calculated one from the Alexandria database"}, "values": {"refractive_index_at_long_wavelengths": 1.74, "electronic_permittivity": 3.01, "refractive_index_at_589_nm": 1.76, "refractive_index_at_589_nm_by_polarisation": {"across c": 1.77, "along c": 1.76}, "birefringence_at_long_wavelengths": 0.008, "birefringence_at_589_nm": 0.009, "abbe_number": 39, "onset_of_direct_absorption_at_1_per_μm_eV": 5.31, "onset_above_band_gap_eV": 0.0, "onset_of_direct_absorption_at_10_per_μm_eV": 5.44, "direct_absorption_at_589_nm_per_μm": 0, "efficiency_of_an_ideal_solar_cell_0.5_μm_thick_by_direct_absorption_percent": 0.0}, "ground_state": {"method": "r²SCAN+rVV10", "program": "dft", "energy_above_hull_meV_per_atom": 8, "magnetic_order": "none"}, "notes_on_the_results": {"notes": ["Every transition is moved up by 0.66 eV, which without the coupling would make the least direct gap 5.95 eV, as in HSE06. The coupling narrows r²SCAN's least direct gap by 0.64 eV, to 4.65 eV, which the shift makes 5.31 eV. It narrows r²SCAN's band gap by 0.64 eV, and the same change turns the 5.95 eV in HSE06 into 5.31 eV.", "All polarisations reach 1 per μm together, at 5.31 eV.", "Up to 12 eV, the mean ε₂, smoothed by 0.1 eV, has peaks of 1.0 at 5.7 eV, 3.0 at 8.6 eV and 4.6 at 11.3 eV.", "Without the coupling, by the same functional and shift, absorption would reach 1 per μm at 5.95 eV, which is at its band gap of 5.95 eV; the spread between polarisations would be 0.13 eV; the index at 589 nm would be 1.76; the Abbe number would be 41.2; a film's efficiency would be 0.0%."]}, "run_times": {"this_property": ["r²SCAN single point, 2 runs (12 atoms): 10 s (32 k-points) and 26 s (196 k-points) on 4 vCPUs (Intel Xeon).", "r²SCAN single point with band energies, 2 runs (12 atoms, 32 k-points): 12 s (bands at 18 k-points) and 18 s (bands at 50 k-points) on 4 vCPUs (Intel Xeon).", "HSE06 single point with band energies (12 atoms, 25 k-points, bands at 4 k-points): 15 s on 16 vCPUs (Intel Xeon).", "r²SCAN+SOC single point with band energies (12 atoms, 32 k-points, with a search for the band edges over many further k-points): 8 s on 16 vCPUs (AMD EPYC).", "r²SCAN+SOC single point with independent-particle optics (12 atoms, 64 k-points, 1,728-point k-mesh for the optics, 202 bands): 9.2 min on 16 vCPUs (Intel Xeon).", "r²SCAN single point with independent-particle optics (12 atoms, 64 k-points, 1,728-point k-mesh for the optics, 101 bands): 23 s on 16 vCPUs (AMD EPYC).", "r²SCAN single point with independent-particle optics (12 atoms, 49 k-points, 101 bands, k·p interpolation between the k-points): 47 s on 4 vCPUs (Intel Xeon).", "Together these used 2.8 vCPU-hours."]}}